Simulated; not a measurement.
{"material": "amorphous Al₀.₈Ga₀.₂O₁.₅ on Si", "family": "amorphous insulators on silicon, germanium and other cubic channels", "design": {"channel": "Si", "host": "Al", "guest": "Ga", "share": 0.2, "nitrogen": 0}, "what": "one cell of amorphous Al₀.₈Ga₀.₂O₁.₅", "formula": "Al40Ga10O75", "method": "Quenched from the melt with the learned potential PET-MAD, which also gave the vibrations, and relaxed with its cell in r²SCAN (our DFT code). The gap with vibrations is from one snapshot, so its difference from the gap at rest is noisy. A gap is at Γ. It passes over one filled level for every 20 anions, and up to as many empty ones that are spread over fewer than ten atoms. Our DFT code is version 0.2.0, and VASP is version 6.6.1, in our patched build r10. PET-MAD gives forces in two ways, as the gradient of its energy and by a quicker direct prediction, which needn't agree with it. This cell was quenched with the gradient, and the glasses in the method's own check against measurements with the direct forces. The optical permittivity is from r²SCAN in VASP.", "check_against_measurements": {"summary": "This method failed its check, against internal photoemission from one group on 12 channels and photoemission from seven groups on silicon. Between channels, a change in the insulator's conduction edge over the channel's valence edge was 0.68 eV off (root mean square), where 0.5 was allowed and predicting no change gives 0.70. A change of insulator was 0.69 eV off for electrons, against 0.64, and 0.87 for holes, against 0.92. Without silica, both were about twice as far off as predicting no change. Against internal photoemission, the conduction edges of insulators other than silica lay 0.5 eV too low on silicon, on average, and 0.5 eV too high on germanium. Barriers for holes were 0.7 eV too high on average, and Al₂O₃'s and HfO₂'s on silicon 0.9 to 2.3 eV too high. Nine of the alloy channels weren't compared, SiGe among them. The channel's gap, which the barrier for electrons subtracts, is unchecked, as are the density, the permittivity and the bonds.", "properties": {}}, "caveats": ["By our own rule, a cell is partly crystallised if its cations' strongest Bragg peak is over half a perfect crystal's. Glassy ones have 0.15 to 0.4 of it, and some lie between.", "The hybrid's gaps of these glasses can miss those of real films by about 2 eV either way. Silica's is 9.9 eV against a measured 8.9 (Afanas'ev and Stesmans, 2000)."], "quench_ps": 13.8, "partly_crystallised": false, "density_g_cm3": 3.622, "optical_permittivity_zz": 2.923, "gap_ev": {"r2scan": 4.067, "hse06": 5.199, "dielectric_dependent_pbe0": 6.888, "dielectric_dependent_pbe0_with_vibrations": 6.669}, "cations": {"Al": {"anions_around": 4.675, "median_bond_angstrom": 1.822}, "Ga": {"anions_around": 4.4, "median_bond_angstrom": 1.881}}, "largest_force_left_ev_angstrom": 0.028, "structure_from_learned_potential": {"lattice_angstrom": [[11.122, 0.0, 0.0], [0.0, 11.122, 0.0], [0.0, 0.0, 11.122]], "sites_fractional": [["O", 0.2697, 0.2023, 0.1987], ["O", 0.807, 0.5309, 0.1411], ["O", 0.9571, 0.6359, 0.6447], ["O", 0.7165, 0.7023, 0.715], ["Al", 0.392, 0.0176, 0.5305], ["Ga", 0.908, 0.8561, 0.4058], ["Al", 0.7667, 0.5158, 0.9781], ["Al", 0.425, 0.1988, 0.8569], ["O", 0.4014, 0.5823, 0.9323], ["O", 0.7077, 0.4933, 0.7995], ["Al", 0.5063, 0.6404, 0.3762], ["Ga", 0.5838, 0.2797, 0.0654], ["Ga", 0.8715, 0.2171, 0.0032], ["O", 0.8324, 0.3619, 0.9335], ["O", 0.7494, 0.4035, 0.3587], ["O", 0.3006, 0.8478, 0.9154], ["O", 0.0909, 0.7553, 0.794], ["Al", 0.7786, 0.6444, 0.4738], ["Al", 0.9532, 0.0492, 0.7573], ["Al", 0.2514, 0.044, 0.1623], ["O", 0.2968, 0.6946, 0.1128], ["Al", 0.0076, 0.1001, 0.1922], ["Al", 0.5983, 0.3588, 0.3497], ["Al", 0.5493, 0.9943, 0.7196], ["O", 0.6721, 0.9718, 0.6013], ["Al", 0.3129, 0.7422, 0.2643], ["Al", 0.6535, 0.7866, 0.0109], ["Al", 0.2552, 0.2538, 0.6315], ["O", 0.3773, 0.3628, 0.6211], ["O", 0.0898, 0.5182, 0.4665], ["O", 0.2851, 0.1997, 0.7804], ["O", 0.0609, 0.7887, 0.0149], ["O", 0.088, 0.6325, 0.1991], ["Al", 0.7661, 0.3603, 0.5213], ["O", 0.4283, 0.2649, 0.0058], ["Ga", 0.0969, 0.4022, 0.8612], ["O", 0.0596, 0.8116, 0.4971], ["O", 0.605, 0.3172, 0.5064], ["Al", 0.3277, 0.4616, 0.3169], ["Ga", 0.1422, 0.8804, 0.8965], ["O", 0.1157, 0.311, 0.5827], ["O", 0.824, 0.2687, 0.1657], ["O", 0.653, 0.6398, 0.9597], ["Al", 0.5115, 0.2736, 0.6255], ["Al", 0.7742, 0.9097, 0.1876], ["Al", 0.5471, 0.5355, 0.8964], ["Al", 0.0288, 0.5731, 0.3309], ["O", 0.5966, 0.2529, 0.2312], ["Al", 0.7328, 0.1463, 0.233], ["O", 0.7589, 0.9078, 0.0187], ["O", 0.1923, 0.3126, 0.9671], ["O", 0.1014, 0.9777, 0.1524], ["O", 0.9986, 0.4235, 0.2852], ["O", 0.8829, 0.6101, 0.8956], ["O", 0.6153, 0.4254, 0.9971], ["O", 0.9985, 0.9974, 0.3992], ["O", 0.8181, 0.7845, 0.5349], ["O", 0.692, 0.7652, 0.163], ["Al", 0.9672, 0.285, 0.6632], ["O", 0.5031, 0.0096, 0.4071], ["Al", 0.293, 0.3069, 0.0841], ["Al", 0.3966, 0.9647, 0.9784], ["Al", 0.6129, 0.6002, 0.6525], ["O", 0.4404, 0.9, 0.6558], ["O", 0.0245, 0.1728, 0.0482], ["O", 0.8581, 0.0512, 0.1868], ["O", 0.0567, 0.1988, 0.3426], ["Al", 0.0251, 0.6696, 0.9163], ["O", 0.6847, 0.1634, 0.9999], ["O", 0.5163, 0.6701, 0.5368], ["O", 0.1997, 0.4686, 0.7448], ["O", 0.4642, 0.7859, 0.2954], ["O", 0.2374, 0.3494, 0.3812], ["O", 0.4983, 0.534, 0.7372], ["Al", 0.1575, 0.9177, 0.4129], ["O", 0.7918, 0.2908, 0.6691], ["O", 0.0908, 0.0213, 0.8351], ["O", 0.9662, 0.4418, 0.73], ["Al", 0.0698, 0.3564, 0.4224], ["Al", 0.7246, 0.0251, 0.9225], ["O", 0.6684, 0.9301, 0.8081], ["O", 0.9155, 0.813, 0.2295], ["Al", 0.8509, 0.4053, 0.2357], ["O", 0.2926, 0.8877, 0.4982], ["O", 0.5022, 0.8296, 0.9953], ["O", 0.8856, 0.63, 0.3586], ["O", 0.0415, 0.2457, 0.81], ["Ga", 0.7179, 0.3263, 0.811], ["Al", 0.5024, 0.9417, 0.2593], ["Al", 0.0652, 0.8142, 0.1731], ["O", 0.8499, 0.1042, 0.8653], ["Al", 0.7748, 0.6582, 0.237], ["Al", 0.1479, 0.1609, 0.9103], ["Al", 0.8416, 0.5708, 0.7406], ["Al", 0.9362, 0.1396, 0.4546], ["O", 0.9199, 0.312, 0.4928], ["O", 0.4794, 0.0498, 0.8684], ["O", 0.6662, 0.6382, 0.3585], ["Ga", 0.3728, 0.7665, 0.5858], ["Al", 0.2293, 0.1865, 0.3598], ["O", 0.2851, 0.6386, 0.628], ["O", 0.6352, 0.0127, 0.2059], ["Al", 0.3813, 0.7259, 0.9817], ["O", 0.9032, 0.9015, 0.7194], ["O", 0.2869, 0.1472, 0.5142], ["O", 0.7413, 0.5233, 0.5724], ["O", 0.2394, 0.0314, 0.328], ["O", 0.7533, 0.8983, 0.3536], ["Al", 0.1946, 0.5691, 0.0988], ["Ga", 0.0086, 0.791, 0.6503], ["O", 0.1775, 0.8139, 0.2912], ["O", 0.9591, 0.1231, 0.6166], ["O", 0.3327, 0.6154, 0.3561], ["Al", 0.7537, 0.8551, 0.6768], ["O", 0.2631, 0.0706, 0.9947], ["O", 0.2836, 0.4495, 0.1596], ["Al", 0.3461, 0.5093, 0.6942], ["Ga", 0.6705, 0.0083, 0.4438], ["Ga", 0.0874, 0.5269, 0.631], ["O", 0.4866, 0.1179, 0.6286], ["O", 0.3922, 0.9686, 0.1458], ["O", 0.7733, 0.1395, 0.3987], ["O", 0.1109, 0.5438, 0.9646], ["O", 0.4881, 0.4677, 0.3334], ["O", 0.5539, 0.2787, 0.7831]]}, "structure_after_r2scan": {"lattice_angstrom": [[10.997, -0.019, -0.048], [-0.019, 11.239, -0.127], [-0.048, -0.127, 11.042]], "sites_fractional": [["O", 0.2702, 0.1987, 0.1986], ["O", 0.8101, 0.5327, 0.1436], ["O", 0.9519, 0.632, 0.6383], ["O", 0.714, 0.7032, 0.7138], ["Al", 0.3908, 0.0198, 0.5333], ["Ga", 0.9082, 0.8573, 0.4071], ["Al", 0.7685, 0.5163, 0.9803], ["Al", 0.4255, 0.1954, 0.8572], ["O", 0.3974, 0.5799, 0.8934], ["O", 0.7137, 0.4885, 0.8096], ["Al", 0.5093, 0.6456, 0.3714], ["Ga", 0.5832, 0.2836, 0.065], ["Ga", 0.8705, 0.2164, 0.0072], ["O", 0.8354, 0.3602, 0.9406], ["O", 0.7493, 0.4064, 0.3608], ["O", 0.2958, 0.8442, 0.9083], ["O", 0.0844, 0.7538, 0.7912], ["Al", 0.7903, 0.641, 0.4777], ["Al", 0.9483, 0.053, 0.7549], ["Al", 0.2509, 0.0413, 0.1611], ["O", 0.3048, 0.6826, 0.1009], ["Al", 0.0065, 0.103, 0.191], ["Al", 0.597, 0.3609, 0.3514], ["Al", 0.5517, 0.9976, 0.7191], ["O", 0.6736, 0.9736, 0.6007], ["Al", 0.3138, 0.7382, 0.2541], ["Al", 0.6512, 0.7838, 0.0113], ["Al", 0.2559, 0.2554, 0.6369], ["O", 0.3764, 0.3626, 0.6397], ["O", 0.0976, 0.5165, 0.4704], ["O", 0.2812, 0.1938, 0.7841], ["O", 0.0628, 0.788, 0.0147], ["O", 0.0949, 0.6305, 0.2026], ["Al", 0.7657, 0.3604, 0.521], ["O", 0.4261, 0.2636, 0.0064], ["Ga", 0.0923, 0.4001, 0.8625], ["O", 0.0598, 0.8072, 0.4912], ["O", 0.6023, 0.3187, 0.5074], ["Al", 0.328, 0.4626, 0.32], ["Ga", 0.136, 0.8821, 0.8936], ["O", 0.1165, 0.3099, 0.5836], ["O", 0.8289, 0.2688, 0.1721], ["O", 0.6504, 0.6378, 0.9607], ["Al", 0.5125, 0.278, 0.6313], ["Al", 0.7708, 0.9107, 0.189], ["Al", 0.5576, 0.5306, 0.8825], ["Al", 0.0377, 0.5724, 0.3346], ["O", 0.5943, 0.2553, 0.2313], ["Al", 0.7292, 0.1472, 0.2275], ["O", 0.7553, 0.9065, 0.0195], ["O", 0.1879, 0.3117, 0.9696], ["O", 0.0976, 0.9785, 0.153], ["O", 0.0031, 0.424, 0.287], ["O", 0.8822, 0.6118, 0.8961], ["O", 0.6123, 0.4279, 0.9999], ["O", 0.0011, 0.9966, 0.403], ["O", 0.8204, 0.7854, 0.5362], ["O", 0.6902, 0.7649, 0.1639], ["Al", 0.9672, 0.2852, 0.6605], ["O", 0.5006, 0.0093, 0.4088], ["Al", 0.2907, 0.303, 0.0866], ["Al", 0.3949, 0.9597, 0.9745], ["Al", 0.6085, 0.6109, 0.6371], ["O", 0.4396, 0.9049, 0.6565], ["O", 0.0246, 0.1694, 0.0465], ["O", 0.8569, 0.0504, 0.1879], ["O", 0.0566, 0.197, 0.341], ["Al", 0.0264, 0.6687, 0.915], ["O", 0.6863, 0.1588, 0.0175], ["O", 0.5115, 0.6816, 0.531], ["O", 0.1979, 0.4705, 0.7514], ["O", 0.4646, 0.7856, 0.2911], ["O", 0.2415, 0.3476, 0.3825], ["O", 0.5131, 0.527, 0.7214], ["Al", 0.1578, 0.9185, 0.4098], ["O", 0.7917, 0.2912, 0.6667], ["O", 0.0864, 0.0216, 0.8331], ["O", 0.9653, 0.4425, 0.7303], ["Al", 0.0725, 0.3559, 0.4237], ["Al", 0.7204, 0.0243, 0.9266], ["O", 0.6681, 0.9297, 0.8074], ["O", 0.9124, 0.8086, 0.2285], ["Al", 0.8522, 0.4085, 0.238], ["O", 0.288, 0.8914, 0.5021], ["O", 0.4992, 0.8237, 0.9855], ["O", 0.8939, 0.6296, 0.3601], ["O", 0.0374, 0.2441, 0.808], ["Ga", 0.7253, 0.3238, 0.8124], ["Al", 0.4989, 0.9402, 0.26], ["Al", 0.0632, 0.8181, 0.1718], ["O", 0.8409, 0.1073, 0.8633], ["Al", 0.7817, 0.6648, 0.2386], ["Al", 0.1481, 0.1597, 0.9075], ["Al", 0.8379, 0.5694, 0.7397], ["Al", 0.9348, 0.1397, 0.4517], ["O", 0.9206, 0.3131, 0.4915], ["O", 0.4825, 0.0493, 0.8722], ["O", 0.6726, 0.6424, 0.3618], ["Ga", 0.367, 0.7709, 0.5882], ["Al", 0.2322, 0.1854, 0.3609], ["O", 0.2889, 0.6436, 0.6445], ["O", 0.6318, 0.0116, 0.2087], ["Al", 0.3778, 0.72, 0.9643], ["O", 0.9028, 0.9039, 0.7184], ["O", 0.2882, 0.1496, 0.5164], ["O", 0.7417, 0.524, 0.5747], ["O", 0.2421, 0.0314, 0.3282], ["O", 0.754, 0.901, 0.3554], ["Al", 0.1947, 0.5631, 0.0994], ["Ga", 0.0015, 0.7884, 0.6445], ["O", 0.1826, 0.8177, 0.2831], ["O", 0.955, 0.1241, 0.6139], ["O", 0.3311, 0.6175, 0.3504], ["Al", 0.7515, 0.8562, 0.6771], ["O", 0.261, 0.066, 0.993], ["O", 0.2841, 0.4461, 0.161], ["Al", 0.3495, 0.5207, 0.7235], ["Ga", 0.67, 0.0128, 0.4436], ["Ga", 0.0901, 0.5283, 0.6357], ["O", 0.4881, 0.1218, 0.6336], ["O", 0.3901, 0.9624, 0.1424], ["O", 0.7712, 0.1423, 0.3974], ["O", 0.1084, 0.5429, 0.9655], ["O", 0.4898, 0.472, 0.3358], ["O", 0.559, 0.277, 0.7908]]}, "run_times": ["r²SCAN and HSE06 on the channel's crystal in our DFT code (8 atoms): 26 s on 16 vCPUs (Intel Xeon).", "melt and quench of the insulator on the channel with PET-MAD, 10 runs (239 atoms): 828 to 1,160 s each on 16 vCPUs (AMD EPYC, Intel Xeon).", "r²SCAN relaxation of the stack in our DFT code, 10 runs (239 atoms): 98 to 275 s each on 16 vCPUs (AMD EPYC, Intel Xeon).", "melt, quench and vibrations of the glass with PET-MAD, on its energy's gradient, 6 runs (125 atoms): 4,374 to 4,922 s each on 4 vCPUs (AMD EPYC).", "r²SCAN relaxation of the glass in our DFT code, 6 runs (125 atoms): 120 to 239 s each on 16 vCPUs (AMD EPYC, Intel Xeon).", "levels of the glass in our DFT code, once with HSE06 and twice with dielectric-dependent PBE0, 6 runs (125 atoms): 197 to 391 s each on 16 vCPUs (AMD EPYC, Intel Xeon)."]}